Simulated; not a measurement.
{"formula": "Fe3Co5", "space_group": "Amm2", "property": "orbital make-up of the electronic states", "method": {"name": "r²SCAN, with Löwdin's projections of the states", "program": "our DFT code", "known_error": "In our tests on 61 crystals, our DFT code and VASP agreed within 0.05 eV on a centre and 1 point on a share nine times in ten, but another choice of orbitals often changes a share by 10 to 60% of itself, and typically moves a centre by 0.1 eV, or by 0.3 for an early metal's d and 0.7 for a metal's p."}, "notes": ["Our DFT code projects the states on free atoms' orbitals, made orthogonal by Löwdin's method, and our own script averages over energy, so counts and shares are approximate.", "A shell's centre is the mean energy of the middle 80% of its filled states, over all its element's atoms, and its marks are the means around their 10% and 90% points. Its count includes its share of the bonds, so a formally empty shell has one too.", "Energies are from the Fermi level, and states are counted down to −12 eV. A shell may have gaps between its marks, so its centre is a mean and needn't be a level. Weight in a distant band can pull a mark far out, and the centre too.", "Densities of states are of both spins, and are converged to about 5%, except beside narrow peaks and in dips. Those at the Fermi level are averaged over about 0.1 eV, so beside a steep edge they take in its tail.", "The rest of the states lies in shells that aren't named, such as most elements' outer s, or in no orbital, as between the atoms. Most metals' empty p shells aren't projected on, so their neighbours' counts and shares take in part of that weight.", "The remaining notes are on the crystal's structure and ground state.", "r²SCAN puts the magnetic metals Cr, Fe and Co too low in energy beside many of their compounds, so one that has been made can seem unstable, most of all where that element is among its competing phases.", "r²SCAN can give a metal moments that are too large, or that the real one lacks, and can choose the wrong order."], "caution": "The crystal's structure or ground state is in some doubt; see the notes after the results.", "structure": {"cell": {"a": 2.809, "b": 11.294, "c": 5.693}, "sites": [["Fe", "2a", 0, 0, 0], ["Fe", "4e", 0.5, 0.1253, 0.2621], ["Co", "2a", 0, 0, 0.508], ["Co", "4d", 0, 0.2512, 0.5077], ["Co", "4e", 0.5, 0.126, 0.7585]], "relaxed_in": "r²SCAN", "starting_structure": "a calculated one from the Alexandria database"}, "values": {"filled_shells": {"Fe 3d": {"electrons_per_atom": 6.7, "centre_eV": -3.17, "lower_mark_eV": -5.3, "upper_mark_eV": -1.4}, "Co 3d": {"electrons_per_atom": 7.7, "centre_eV": -3.2, "lower_mark_eV": -5.2, "upper_mark_eV": -1.5}}, "states_at_the_fermi_level_per_eV_per_atom": 0.66, "mean_states_per_eV_per_atom_in_ranges_from_the_fermi_level": {"−1.5 to 0 eV": 0.52, "−0.3 to 0 eV": 0.56, "0 to 0.3 eV": 0.86, "0 to 1.5 eV": 1.11}, "shares_at_the_fermi_level_percent": {"Co 3d": 60, "Fe 3d": 26, "the rest": 15}, "states_at_the_fermi_level_per_eV_per_atom_of_its_element": {"Fe 3d": 0.46, "Co 3d": 0.63}}, "ground_state": {"method": "r²SCAN", "program": "our DFT code", "energy_above_hull_meV_per_atom": 56, "magnetic_order": "ferromagnetic"}, "notes_on_the_results": {"notes": ["Within 1.5 eV of the Fermi level the density of states, per eV and atom and averaged over about 0.1 eV, is highest (1.47) at +1.30 eV. Within 1.5 eV of the Fermi level it is lowest (0.24) at −0.55 eV.", "The remaining notes are on the crystal's structure and ground state.", "Another structure of this formula, one from Alexandria in space group Cmmm, lies 42 meV per atom below the crystal."]}, "run_times": {"this_property": ["Our DFT code, r²SCAN single point with density of states (8 atoms, 637 k-points, 3,887-point k-mesh for the density of states, spin-polarised): 67 s on 16 vCPUs (AMD EPYC)."]}}